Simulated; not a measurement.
{"material": "amorphous Y₂O₃", "defect": "interstitial B", "method": "These results are calculated by density functional theory, in the hybrid HSE06 unless a key names another functional. The film is modelled by 6 periodic cells, with no surface, which were chosen from 12 for a low energy and a wide gap. First the learned potential PET-MAD-S 1.6 quenched them from the melt at about 600 K/ps, with springs to keep hot anions from pairing. r²SCAN then aged each by keeping whichever of over 100 local disturbances lowered it, and r²SCAN+rVV10 relaxed it to zero stress. Plain r²SCAN then relaxed its atoms once more. Each site is a random hollow of a cell. The film only relaxes about the defect, and isn't melted or annealed with it, so an impurity that was there during growth may be bonded otherwise. The search can move the defect by a bond or more, and to another place at each charge. Our plane-wave PAW DFT code relaxed each charge at fixed volume and spin, first in r²SCAN (500 eV) from distorted starts and from the neighbouring charges' structures, and then in HSE06 (450 eV) from the best of those, at the k-point (¼, ¼, ¼), with Γ too for the band edges. Spin–orbit coupling and zero-point motion are left out. Charged cells have Kumagai and Oba's correction, and vertical levels that of Gake et al., both in our own code, with the film's dielectric constants from perturbation theory in r²SCAN, at Γ in one to three of its cells.", "known_error": "In our tests, mostly on vacancies, H and main-group guests in oxides and nitrides, a site's thermodynamic level in HSE06 moved by 0.05 eV in VASP at the same structures (root mean square), by 0.2 in a cell four times as large, and by 0.2 with 60% more starts, which moved a mean of six sites by 0.1. Most hardly moved, and a few by 1 eV or more. Those starts moved HSE06's vertical levels by 0.4 eV, and formation energies in both HSE06 and r²SCAN by 0.2, apart from two sites in Si₃N₄. Where we compared them, HSE06's gaps of such cells lay from about 1.5 eV under measured ones (SiO₂ and AlN) to about 1 over (Nb₂O₅), so whether a level near an edge is in a real film's gap isn't settled.", "check_against_measurements": "In HSE06, eleven vertical levels in amorphous oxides were 0.9 eV from measured absorption, photoemission and detrapping energies (root mean square), which misses our bar of 0.6, though an absorption also has the attraction that these leave out. The error in a change was 1.2 eV, against 2.1 for predicting none. HSE06's thermodynamic levels in two silicate glasses failed against redox potentials in melts: under 80% of pairs were in order, and changes were worse than predicting none. A melt compensates each charge and these cells don't, and the errors follow the defect's charge, by about 1 eV for each unit.", "definitions": "A level is the Fermi level at which two relaxed charges are equal in energy, whatever barrier lies between them. A vertical level keeps the atoms of its first charge, and has no attraction between electron and hole. Each method's edges are its own highest filled and lowest empty levels of the same cell with nothing added. They can be tail states, and they and the film's own traps can lie on the miscoordinated atoms that a fast quench leaves. U is the level at which a charge gains an electron less that at which it loses one. It is given only at sites where every carrier is on or beside the defect, and the spin on the B changes in both steps with no bond between anions made or broken, so its mean needn't be the difference of the mean levels. A carrier counts as spread if under about half of it lies in a sphere of 15 atoms' volume. So small a cell can't hold a shallow, hydrogen-like state. A state with no unpaired electron is spin-restricted. Each method has its own state of each charge, which is the lowest that it found, except that one with a spread carrier has to be 0.7 eV lower to count, and one with a carrier trapped elsewhere 0.5 eV. Charges that weren't tried can be lower, as the film itself can trap further carriers. A bond is any contact within 0.45 Å of the covalent radii's sum that no third atom bridges at over 80°. Formation energies have the Fermi level at the method's own valence edge, and exchange atoms with α-rhombohedral B. They leave out what the glass itself gained, where undoing the defect shows a gain. If the B held all the change, its formal valence would be the charge. An atom's spin or share is that in its Voronoi cell.", "charges_tried": ["+3", "+2", "+1"], "site": "3 of 6", "place_angstrom": [1.77, 7.64, 5.07], "the_host_cells_atoms_by_number_of_bonds_in_r2scan": {"O": {"3": 8, "4": 50, "5": 5}, "Y": {"5": 8, "6": 29, "7": 5}}, "structure_before_relaxing_made_from_the_r2scan_host": {"lattice_angstrom": [[11.461, 0.265, 0.094], [0.265, 11.883, 0.125], [0.094, 0.125, 11.383]], "positions_angstrom": {"O1": [6.71, 1.31, 3.44], "O2": [4.58, 6.41, 10.09], "O3": [4.72, 5.18, 1.33], "O4": [3.62, 2.58, 8.12], "O5": [1.41, 2.02, 0.9], "O6": [9.84, 6.15, 3.15], "O7": [6.94, 0.76, 10.71], "O8": [3.59, 11.79, 5.67], "O9": [6.37, 10.37, 5.08], "O10": [2.15, 11.18, 8.25], "O11": [0.48, 10.54, 5.51], "O12": [2.15, 4.86, 11.24], "O13": [4.15, 1.92, 2.2], "O14": [1.6, 4.61, 2.91], "O15": [4.21, 11.12, 2.87], "O16": [2.88, 2.6, 5.21], "O17": [5.67, 2.54, 5.7], "O18": [8.7, 9.06, 3.64], "O19": [7.42, 6.36, 9.62], "O20": [11.04, 9.71, 8.73], "O21": [11.28, 8.02, 6.42], "O22": [7.31, 3.06, 0.83], "O23": [10.63, 5.05, 0.71], "O24": [3.86, 7.91, 2.62], "O25": [1.41, 9.98, 10.68], "O26": [9.98, 2.4, 0.68], "O27": [8.78, 3.75, 6.61], "O28": [8.49, 0.6, 5.7], "O29": [8.32, 6.71, 6.5], "O30": [1.1, 4.23, 8.65], "O31": [-0.27, 1.74, 9.38], "O32": [0.36, 8.18, 3.08], "O33": [2.91, 9.12, 5.62], "O34": [4.68, 5.31, 4.42], "O35": [1.42, 7.47, 0.61], "O36": [7.16, 11.08, 1.8], "O37": [1.02, 0.93, 3.74], "O38": [6.87, 3.22, 9.31], "O39": [7.2, 8.75, 0.53], "O40": [5.21, 5.1, 7.82], "O41": [10.17, 2.69, 3.69], "O42": [10.24, 11.42, 3.48], "O43": [10.7, 6.84, 9.01], "O44": [4.76, 9.11, 8.6], "O45": [5.89, 11.78, 7.91], "O46": [9.0, 0.25, 9.08], "O47": [8.81, 9.64, 6.3], "O48": [10.35, 11.24, 0.39], "O49": [10.15, 7.96, 0.41], "O50": [6.57, 7.58, 3.22], "O51": [7.8, 4.4, 3.88], "O52": [0.31, 1.78, 6.39], "O53": [4.58, 9.03, 11.45], "O54": [4.51, 3.21, 10.85], "O55": [9.44, 4.22, 9.52], "O56": [1.48, 11.01, 1.97], "O57": [2.05, 7.65, 8.48], "O58": [11.37, 4.82, 5.98], "O59": [4.24, 12.1, 10.81], "O60": [2.87, 5.96, 6.44], "O61": [7.75, 5.72, 1.06], "O62": [5.25, 7.91, 6.1], "O63": [7.92, 9.5, 9.15], "Y64": [11.04, 1.03, 2.0], "Y65": [9.46, 8.31, 7.87], "Y66": [5.46, 9.4, 2.04], "Y67": [8.03, 11.24, 3.84], "Y68": [7.23, 8.31, 5.23], "Y69": [8.01, 11.31, 7.62], "Y70": [7.66, 2.53, 5.04], "Y71": [4.81, 10.2, 6.58], "Y72": [10.77, 3.45, 7.81], "Y73": [10.59, 9.27, 4.7], "Y74": [9.08, 3.98, 2.0], "Y75": [9.42, 5.37, 5.15], "Y76": [1.3, 9.39, 7.14], "Y77": [3.5, 6.97, 0.63], "Y78": [10.61, 0.78, 5.13], "Y79": [6.14, 5.49, 2.93], "Y80": [0.55, 7.94, 10.06], "Y81": [7.42, 4.87, 7.98], "Y82": [0.34, 3.37, 10.84], "Y83": [11.73, 9.68, 1.36], "Y84": [3.05, 3.69, 1.46], "Y85": [4.22, 4.07, 6.13], "Y86": [2.85, 0.4, 1.17], "Y87": [11.43, 11.69, 9.73], "Y88": [4.18, 7.09, 7.9], "Y89": [8.35, 10.78, 11.15], "Y90": [3.31, 4.37, 9.44], "Y91": [0.86, 6.01, 7.26], "Y92": [8.53, 7.68, 1.98], "Y93": [6.23, 4.71, 11.03], "Y94": [2.33, 1.22, 7.0], "Y95": [0.31, 6.13, 2.0], "Y96": [6.3, 8.26, 10.08], "Y97": [3.45, 10.3, 9.93], "Y98": [6.14, 1.29, 1.32], "Y99": [5.28, 1.55, 9.31], "Y100": [0.92, 3.1, 4.39], "Y101": [3.65, 7.23, 4.65], "Y102": [4.55, 1.22, 4.29], "Y103": [9.39, 6.13, 10.63], "Y104": [8.68, 2.21, 10.31], "Y105": [2.3, 10.75, 4.1], "B106": [1.77, 7.64, 5.07]}}, "gap_in_hse06_ev": 5.29, "gap_in_r2scan_ev": 4.3, "levels": [{"charges": "+3/+2", "above_valence_edge_in_hse06_ev": 3.98, "below_conduction_edge_in_hse06_ev": 1.31, "above_valence_edge_in_r2scan_ev": 3.07}, {"charges": "+2/+1", "above_valence_edge_in_hse06_ev": 3.46, "below_conduction_edge_in_hse06_ev": 1.83, "above_valence_edge_in_r2scan_ev": 2.64}, {"charges": "+3/+1", "above_valence_edge_in_hse06_ev": 3.72, "below_conduction_edge_in_hse06_ev": 1.57, "above_valence_edge_in_r2scan_ev": 2.85}], "vertical_levels": [{"from_charge": "+2", "to_charge": "+3", "above_valence_edge_in_hse06_ev": 1.97, "below_conduction_edge_in_hse06_ev": 3.33}, {"from_charge": "+2", "to_charge": "+1", "above_valence_edge_in_hse06_ev": 5.2, "below_conduction_edge_in_hse06_ev": 0.09}, {"from_charge": "+1", "to_charge": "+2", "above_valence_edge_in_hse06_ev": 1.46, "below_conduction_edge_in_hse06_ev": 3.83}], "u_by_charge_in_hse06_ev": {"+2": -0.52}, "states_in_hse06": [{"charge": "+3", "unpaired_electrons": 0, "lowest_of_the_charges_tried_at_fermi_levels": "below 3.72 eV", "formation_energy_in_r2scan_ev": -6.81, "correction_included_in_hse06_ev": 1.02, "bonds_of_the_added_B": "O at 1.37, O at 1.38, O at 1.39 Å", "unpaired_electrons_tried_in_either_method": [0], "starts": {"HSE06": 1, "r²SCAN": 10}, "largest_force_ev_per_angstrom": 0.011, "relaxed_positions_of_atoms_that_moved_over_0.15_angstrom": {"O2": [4.74, 6.39, 10.03], "O3": [4.6, 5.29, 1.35], "O7": [6.98, 0.97, 10.82], "O8": [3.54, 11.57, 5.7], "O9": [6.63, 10.47, 5.38], "O17": [5.65, 2.37, 5.8], "O19": [7.78, 6.78, 9.34], "O21": [11.81, 7.9, 5.82], "O22": [6.92, 3.38, 1.35], "O24": [3.92, 8.13, 2.46], "O26": [9.73, 2.31, 0.67], "O29": [8.53, 6.77, 6.46], "O30": [0.96, 4.13, 8.73], "O32": [0.7, 8.35, 3.47], "O33": [2.46, 8.49, 5.12], "O34": [4.58, 5.15, 4.35], "O38": [6.84, 3.39, 9.39], "O40": [5.67, 5.4, 7.31], "O45": [5.98, 11.86, 8.05], "O47": [8.97, 9.54, 6.43], "O49": [10.21, 7.84, 0.53], "O50": [6.46, 7.28, 3.45], "O60": [2.98, 5.41, 7.33], "O62": [5.18, 8.17, 6.07], "O63": [7.88, 9.64, 9.19], "Y65": [9.26, 8.25, 8.13], "Y66": [5.4, 9.6, 1.84], "Y71": [5.02, 10.37, 6.77], "Y73": [10.37, 9.46, 4.76], "Y79": [6.16, 5.11, 2.89], "Y81": [7.62, 4.99, 7.99], "Y85": [4.35, 4.01, 6.22], "Y88": [4.33, 7.05, 7.88], "Y90": [3.09, 4.33, 9.37], "Y95": [0.26, 6.0, 1.85], "Y98": [6.06, 1.41, 1.4], "Y101": [4.24, 7.24, 4.31], "Y104": [8.71, 2.22, 10.15], "B106": [1.21, 8.07, 4.73]}}, {"charge": "+2", "unpaired_electrons": 1, "carriers": "on or beside the defect", "formation_energy_in_r2scan_ev": -3.74, "correction_included_in_hse06_ev": 0.45, "bonds_of_the_added_B": "O at 1.45, O at 1.46, O at 1.47 Å", "atoms_with_most_spin": [{"atom": "B106", "spin": 0.5}, {"atom": "Y101", "spin": 0.15, "from_the_added_atom_angstrom": 2.7, "bonds": "O at 2.15, O at 2.15, O at 2.29, O at 2.29, O at 2.41 Å"}], "unpaired_electrons_tried_in_either_method": [1], "starts": {"HSE06": 1, "r²SCAN": 19}, "largest_force_ev_per_angstrom": 0.039, "relaxed_positions_of_atoms_that_moved_over_0.15_angstrom": {"O8": [3.52, 11.6, 5.73], "O11": [0.39, 10.72, 5.69], "O15": [4.08, 10.99, 2.9], "O17": [5.64, 2.36, 5.75], "O19": [7.7, 6.69, 9.35], "O21": [11.71, 8.06, 5.89], "O24": [4.08, 7.63, 2.6], "O32": [0.66, 8.63, 3.52], "O33": [2.37, 8.77, 5.25], "O34": [4.77, 5.15, 4.46], "O40": [5.36, 5.13, 7.76], "O47": [8.8, 9.56, 6.45], "O60": [2.97, 5.82, 6.58], "O62": [5.12, 8.04, 6.06], "Y65": [9.18, 8.22, 8.1], "Y71": [4.96, 10.3, 6.7], "Y73": [10.38, 9.6, 4.87], "Y78": [10.57, 0.95, 5.13], "Y85": [4.29, 3.96, 6.21], "Y95": [0.35, 5.93, 1.89], "Y101": [3.69, 7.01, 4.61], "Y105": [2.14, 10.76, 4.04], "B106": [1.22, 8.05, 4.73]}}, {"charge": "+1", "unpaired_electrons": 0, "carriers": "on or beside the defect", "lowest_of_the_charges_tried_at_fermi_levels": "above 3.72 eV", "formation_energy_in_r2scan_ev": -1.1, "correction_included_in_hse06_ev": 0.14, "bonds_of_the_added_B": "O at 1.41, O at 1.44, Y at 2.71 Å", "unpaired_electrons_tried_in_either_method": [0, 2], "starts": {"HSE06": 2, "r²SCAN": 27}, "largest_force_ev_per_angstrom": 0.03, "relaxed_positions_of_atoms_that_moved_over_0.15_angstrom": {"O5": [1.41, 1.88, 0.79], "O11": [0.46, 10.68, 5.59], "O14": [1.55, 4.38, 2.74], "O19": [7.7, 6.7, 9.33], "O21": [11.7, 8.0, 5.8], "O24": [4.05, 7.7, 2.62], "O32": [0.31, 8.22, 3.37], "O47": [8.82, 9.56, 6.43], "O60": [2.96, 5.86, 6.63], "Y65": [9.19, 8.23, 8.09], "Y73": [10.38, 9.6, 4.84], "Y78": [10.58, 0.93, 5.13], "Y84": [3.05, 3.57, 1.35], "Y95": [0.35, 5.97, 1.94], "B106": [0.89, 7.5, 4.44]}}]}